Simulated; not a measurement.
{"material": "amorphous Si₅₉N₄₁ at 2.619 g/cm³", "family": "covalent amorphous films", "design": {"base": "Si", "second": "N", "second_percent": 41, "third": null, "third_percent": 0, "fourth": null, "fourth_percent": 0, "packing": 95}, "nominal_atomic_percent": {"N": 41.0, "Si": 59.0}, "method": "One cell of this glass, which learned potentials quenched from the melt and DFT then relaxed. One cell's values scatter about the glass's. Springs hindered gas molecules from forming while it was hot, and where there is Si they also hinder any O from bonding to C or H. The density is an input. So fast a quench leaves far more dangling bonds than a real film has, and the composition may really crystallise or unmix. VASP then calculated the cells in r²SCAN+rVV10 at one k-point, without spin. A cell counts as relaxed if no force is over 0.15 eV/Å. A learned potential proposes how the ions follow a strain or a field, and directions in which it slides are pinned. That can leave one cell's modulus a fifth too high. The moduli are Voigt's averages, an upper bound. Neighbours are counted within 0.4 Å of the sum of their covalent radii but not across four-membered rings, and their means are over the atoms other than hydrogen. The mean bond length averages each kind of bond's median, and leaves out bonds to hydrogen. The formation energy is from the elements' crystals and molecules, whose runs had their own cutoff and k-meshes, with no correction. The electrons' responses are plain r²SCAN's. The spectrum is of independent electrons on a finer mesh, with the empty bands raised by HSE06's shift. The index is at 633 nm, from ε∞ in a finite field, with that spectrum's dispersion. A defect's absorption can pull a cell's index below √ε∞.", "check_against_measurements": {"summary": "Against measurements on deposited films, at their measured densities, this method's mean error, and its root-mean-square error in a change, were: Young's modulus 15% high and 31% (9 cases, and 4 with no value); index 31% high and 76% (10 cases, and 7 with no value); dielectric constant κ 4% low and 23% (13 cases, and 1 with no value). Over amorphous materials of all sorts, they were 1% high and 2% for 50 bond lengths, and 1% high and 13% for 53 coordination numbers. The index did no better than predicting no change. No formation energy or thermal conductivity was compared.", "properties": {"Young's modulus": {"bar": "missed, with an error in a change of 31%, against a bar of 22% and 143% for predicting no change", "least_change_taken_as_resolved": "37%"}, "dielectric constant κ": {"bar": "missed, with an error in a change of 23%, against a bar of 15% and 40% for predicting no change", "least_change_taken_as_resolved": "27%"}, "mean bond length": {"bar": "missed, with an error in a change of 2.7% among films, against a bar of 2% and 22% for predicting no change", "least_change_taken_as_resolved": "4%"}, "mean coordination number": {"bar": "missed, with an error in a change of 13% (15% among films), against a bar of 10% and 69% for predicting no change", "least_change_taken_as_resolved": "17%"}}, "failed": {"refractive index": "an error in a change of 76%, against a bar of 3.5% and 18% for predicting no change"}}, "atoms_in_the_cell": {"N": 42, "Si": 60}, "density_g_per_cm3": 2.619, "youngs_modulus_gpa": 184.993, "mean_coordination": 3.569, "mean_bond_length_angstrom": 1.96, "formation_energy_ev_per_atom": -0.628, "pressure_gpa": -6.472, "bulk_modulus_gpa": 109.875, "shear_modulus_gpa": 75.855, "hse06_gap_between_levels_at_gamma_ev": 0.56, "failures": ["It gave no response to a field. Its ε∞ was very uneven or far too large, as a level in the gap can make it, and is left out."], "structure_from_the_learned_potential": {"cubic_cell_side_angstrom": 11.296, "positions_angstrom": {"N": [[11.044, 2.155, 4.723], [8.907, 9.072, 11.208], [2.702, 4.466, 8.176], [8.385, 0.679, 0.132], [6.31, 7.403, 6.616], [7.623, 4.404, 5.636], [1.515, 8.423, 2.74], [9.034, 3.606, 3.144], [10.474, 6.906, 9.613], [3.295, 5.13, 10.95], [8.254, 6.539, 3.913], [9.231, 0.784, 3.242], [8.398, 8.811, 5.585], [10.336, 10.958, 9.6], [5.967, 8.549, 3.843], [6.156, 10.182, 6.283], [0.141, 2.144, 1.966], [5.009, 5.954, 8.742], [2.14, 11.137, 1.986], [4.797, 11.285, 3.283], [4.167, 9.177, 1.592], [2.267, 1.413, 4.225], [1.398, 0.881, 10.888], [1.725, 8.714, 0.261], [10.768, 7.716, 4.729], [0.652, 6.271, 7.05], [3.449, 6.499, 6.418], [8.956, 11.086, 7.082], [2.132, 7.102, 9.203], [9.114, 6.495, 6.849], [0.995, 0.129, 6.441], [7.304, 7.515, 1.613], [10.364, 4.965, 5.039], [9.201, 9.155, 2.843], [1.881, 8.871, 5.522], [0.051, 9.003, 7.81], [8.633, 8.735, 8.414], [10.72, 10.868, 1.205], [1.642, 4.046, 5.63], [6.834, 10.17, 1.653], [7.58, 6.713, 10.069], [0.106, 10.515, 4.041]], "Si": [[4.952, 11.27, 6.931], [6.71, 5.416, 9.119], [0.781, 0.655, 1.191], [2.87, 1.787, 10.433], [6.5, 4.653, 0.97], [5.144, 1.497, 11.124], [3.23, 2.727, 8.236], [10.924, 5.58, 1.454], [1.855, 0.838, 7.808], [8.74, 4.138, 1.476], [5.074, 5.363, 2.67], [11.216, 3.587, 5.692], [8.621, 2.425, 11.071], [0.777, 0.687, 4.831], [9.148, 8.049, 4.2], [8.91, 7.827, 9.865], [0.744, 8.827, 4.219], [1.075, 3.692, 2.083], [10.122, 10.636, 2.852], [5.644, 2.151, 7.517], [1.324, 9.781, 6.9], [9.793, 3.233, 7.583], [9.602, 10.707, 11.148], [6.905, 0.491, 1.033], [8.108, 8.977, 1.475], [6.588, 6.823, 0.21], [10.629, 6.43, 5.925], [3.422, 6.178, 1.086], [8.055, 7.836, 6.961], [5.126, 6.104, 6.99], [1.307, 7.317, 1.388], [5.615, 8.67, 5.57], [8.281, 4.976, 7.196], [3.306, 5.667, 9.308], [0.484, 7.334, 8.466], [7.859, 10.41, 5.866], [2.744, 8.49, 10.131], [7.95, 0.899, 4.474], [4.741, 3.475, 3.977], [4.195, 2.53, 1.676], [2.44, 9.49, 1.662], [0.293, 0.951, 9.547], [10.16, 2.234, 3.211], [6.013, 1.354, 3.209], [5.417, 9.774, 2.633], [2.357, 3.212, 4.219], [3.35, 8.229, 6.156], [5.928, 4.031, 5.951], [10.462, 3.092, 9.753], [8.757, 4.872, 4.37], [9.822, 10.009, 8.186], [4.56, 8.021, 0.243], [2.12, 5.307, 6.752], [10.751, 5.373, 10.498], [2.676, 3.692, 0.4], [3.263, 10.087, 8.258], [3.248, 0.783, 2.912], [6.511, 3.3, 10.326], [6.7, 7.034, 3.179], [8.438, 1.477, 6.812]]}}, "structure_relaxed_by_dft": {"cubic_cell_side_angstrom": 11.296, "positions_angstrom": {"N": [[11.056, 2.155, 4.717], [8.876, 9.114, 11.205], [2.724, 4.454, 8.174], [8.44, 0.742, 0.166], [6.308, 7.404, 6.598], [7.618, 4.418, 5.648], [1.549, 8.394, 2.791], [9.024, 3.6, 3.156], [10.427, 6.919, 9.609], [3.275, 5.124, 10.941], [8.244, 6.538, 3.908], [9.24, 0.775, 3.265], [8.402, 8.813, 5.573], [10.353, 10.947, 9.606], [5.945, 8.532, 3.825], [6.166, 10.194, 6.22], [0.159, 2.132, 1.979], [5.012, 5.946, 8.745], [2.136, 11.116, 2.004], [4.811, 0.007, 3.255], [4.165, 9.189, 1.576], [2.267, 1.396, 4.238], [1.421, 0.817, 10.9], [1.704, 8.647, 0.309], [10.768, 7.702, 4.735], [0.646, 6.251, 7.068], [3.456, 6.502, 6.422], [8.96, 11.089, 7.089], [2.118, 7.093, 9.205], [9.106, 6.496, 6.834], [0.98, 0.139, 6.459], [7.28, 7.541, 1.61], [10.354, 4.952, 5.056], [9.193, 9.155, 2.848], [1.86, 8.86, 5.576], [0.035, 8.993, 7.825], [8.615, 8.755, 8.398], [10.722, 10.861, 1.224], [1.641, 4.033, 5.638], [6.839, 10.201, 1.654], [7.521, 6.789, 10.037], [0.109, 10.495, 4.064]], "Si": [[4.809, 11.265, 6.587], [6.721, 5.434, 9.128], [0.784, 0.641, 1.209], [2.897, 1.719, 10.44], [6.612, 4.712, 0.945], [5.209, 1.558, 11.142], [3.302, 2.734, 8.255], [10.99, 5.515, 1.432], [1.896, 0.829, 7.804], [8.87, 4.256, 1.479], [5.104, 5.288, 2.598], [11.207, 3.575, 5.71], [8.741, 2.495, 11.065], [0.77, 0.678, 4.844], [9.15, 8.043, 4.201], [8.887, 7.864, 9.858], [0.757, 8.809, 4.253], [1.096, 3.685, 2.095], [10.133, 10.622, 2.87], [5.666, 2.085, 7.383], [1.309, 9.788, 6.937], [9.811, 3.213, 7.602], [9.609, 10.732, 11.154], [6.956, 0.538, 1.07], [8.098, 9.0, 1.477], [6.542, 6.901, 0.19], [10.631, 6.421, 5.936], [3.462, 6.173, 1.074], [8.048, 7.842, 6.956], [5.132, 6.103, 6.988], [1.339, 7.261, 1.458], [5.604, 8.675, 5.565], [8.302, 4.977, 7.205], [3.306, 5.68, 9.302], [0.46, 7.32, 8.489], [7.872, 10.409, 5.852], [2.684, 8.502, 10.127], [7.95, 0.903, 4.473], [4.751, 3.435, 3.969], [4.091, 2.534, 1.611], [2.429, 9.466, 1.686], [0.321, 0.925, 9.537], [10.16, 2.237, 3.213], [6.029, 1.367, 3.21], [5.421, 9.776, 2.617], [2.346, 3.194, 4.218], [3.353, 8.266, 6.229], [5.933, 4.021, 5.962], [10.58, 3.049, 9.737], [8.748, 4.867, 4.375], [9.829, 10.007, 8.188], [4.521, 8.056, 0.217], [2.123, 5.306, 6.757], [10.371, 5.329, 10.497], [2.559, 3.684, 0.293], [3.26, 10.067, 8.251], [3.242, 0.771, 2.922], [6.633, 3.338, 10.355], [6.693, 7.023, 3.168], [8.406, 1.479, 6.87]]}}, "run_times": ["melt and quenches on learned NEPs in LAMMPS, and an anneal on PET-MAD-S 1.6, 6 runs (98 to 102 atoms): 3,146 to 6,261 s each on 4 vCPUs (AMD EPYC).", "r²SCAN+rVV10 relaxation in VASP, 6 runs (98 to 102 atoms): 332 to 848 s each on 16 vCPUs (AMD EPYC, Intel Xeon).", "r²SCAN response to a field in VASP, 4 runs (98 to 102 atoms): 630 to 1,485 s each on 16 vCPUs (AMD EPYC, Intel Xeon).", "r²SCAN response to a field in VASP (again, by damped steps, as the Born charges had missed their sum rule), 2 runs (98 to 102 atoms): 2,860 to 3,734 s each on 16 vCPUs (Intel Xeon).", "r²SCAN+rVV10 force constants in VASP, 4 runs (98 to 102 atoms): 380 to 558 s each on 16 vCPUs (AMD EPYC).", "r²SCAN+rVV10 elastic constants in VASP, 6 runs (98 to 102 atoms): 565 to 769 s each on 16 vCPUs (AMD EPYC, Intel Xeon).", "HSE06 levels in VASP, 4 runs (98 to 102 atoms): 102 to 154 s each on 16 vCPUs (Intel Xeon).", "r²SCAN optical spectrum in VASP, 4 runs (98 to 102 atoms): 327 to 394 s each on 16 vCPUs (AMD EPYC, Intel Xeon)."]}